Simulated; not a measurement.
{"subject": "Diffusion of one Mo adatom on Ru(0001) with Zn in a quarter of its top layer", "series": ["Adatoms on Ru(0001) with Zn in a quarter of its top layer, in which the adatom changes", "Mo adatoms on Ru(0001), with a solute in a quarter of its top layer, in which the solute changes"], "substrate": "The cell has Ru₆₀Zn₄ and one adatom, in 10.76 × 10.76 Å at 60°, and is 21.9 Å high. It was cut from the hcp crystal (a = 2.691 Å in PBEsol, and r²SCAN+rVV10's c/a of 1.577), with close-packed rows along x, and its lowest 32 atoms are held. The added element's arrangement is a chosen model, p(2×2), and wasn't compared with others, such as mixed, clustered or misfitted ones. The clean slab was relaxed in each semilocal method, also from one random shake, which found nothing lower by over 0.02 eV. No other reconstruction was tried, whatever the real face does.", "method": {"PBEsol": "Plane-wave PAW in the DFT code, with a cutoff of 420 eV (the middle of a smooth one), 3 × 3 k-points centred on Γ, Gaussian smearing of 0.15 eV extrapolated to zero, and a dipole correction. Sites and saddles were run without spin, unless a test of each found a lower magnetic state. Each site and saddle is converged to 0.03 eV/Å on DFT's own forces, and each saddle's DFT curvature along its path is negative or nearly zero, unless a doubt says otherwise. Forces had an SCF tolerance of 1e-6 eV an atom, which is looser than the default. Each energy had the default, and the program's search for lower electronic states. In a magnetic slab that search keeps the order of the slab's moments.", "r²SCAN+rVV10": "Converged in the same way at its own lattice constant (+0.2%), with a cutoff of 450 eV. Its points began at PBEsol's, and it had no search of its own for other sites or paths.", "RPBE": "Converged in the same way at its own lattice constant (+1.6%), with a cutoff of 420 eV. Its points began at PBEsol's, and it had no search of its own for other sites or paths.", "search": "The learned potential PET-MAD-S v1.6.0 and then PET-OMAD-S v1.0.0, corrected to this case's 19 PBEsol points, proposed the structures. From 9 unlike places it found 2 sites and traced 1 path between sites, and 1 exchange with one surface atom, of which DFT followed the lowest if it came within about 0.6 eV of the hops. Every energy here is DFT's, but which sites a saddle joins, and the stability of each point in other directions, rest on that corrected potential. An exchange that DFT didn't follow can still end far below the adatom's lowest site.", "left_out": "The energies have no zero-point or thermal part, and no spin–orbit coupling. The cell is neutral, and the surface has no defects but those named."}, "known_errors": ["No measurement on a strained, capped, alloyed or partly covered metal was compared. Against 87 measured barriers on flat faces, mostly of metals, r²SCAN+rVV10's median error is 26% (0.08 eV), more often too high than too low, which misses our mark of 20%. Between cases that share an adatom or a substrate and differ by over 0.1 eV, it has the right order in 169 of 186 pairs, with a mean error of 47% of the mean difference. The measurements have errors too, and those of different laboratories sometimes differ severalfold. On the 67 that all three have, the median errors are 25% in r²SCAN+rVV10, 26% in PBEsol and 19% in RPBE.", "Against 26 measured adsorption energies of metal atoms, nearly all on metals, r²SCAN+rVV10's median error is 26% (0.53 eV; always guessing the measured median gives 15%), and it binds too strongly in 21. That misses our mark of 10%.", "A harder search from other starts, begun on another potential, was made for 24 random cases of this sort. It changed none of 31 barriers by over 0.03 eV, and 2 more had a value in only one of the searches. Rearranged structures are only met by chance, and it met one over 0.1 eV below the usual search's lowest in 1 of those cases. In one its lowest site was 1.6 eV (20%) higher.", "In 15 random cases on flat metals, two more layers with a finer k-mesh and more vacuum changed barriers by a mean of 0.01 eV (2% of their mean size) and at most 0.03 eV, and adsorption energies by a mean of 0.04 eV (1% or less of their mean size) and at most 0.14 eV. In 1 case the larger cell gave no barrier. In one more the two cells' lowest sites were unlike structures, 2.8 eV apart.", "In 11 random cases on flat metals, a wider cell changed barriers by a mean of 0.01 eV (3% of their mean size) and at most 0.07 eV, and adsorption energies by a mean of 0.04 eV (1% of their mean size) and at most 0.11 eV. In one more the two cells' lowest sites were unlike structures, 1.1 eV apart."], "meanings": "An adsorption energy is from the clean slab and the free atom, and is negative where the atom binds. A barrier for hopping is the highest saddle on the lowest route that was found from the adatom's lowest site to a copy of it, less that site's energy. A structure counts as rearranged, and not as a site, if an atom of the slab has left its place, or if the adatom lies over 2 Å below where it would touch the slab from above (by covalent radii).", "doubts": ["Some of these results are doubtful; see the notes after them."], "energies_eV": {"barrier for hopping, in the easiest direction": {"PBEsol": 1.655, "r²SCAN+rVV10": 1.64, "RPBE": 1.61}, "adsorption energy": {"PBEsol": -6.276, "r²SCAN+rVV10": -5.066, "RPBE": -4.972}}, "agreement_between_methods": ["The barrier for hopping spans 0.045 eV among these 3 methods, or 3% of their mean size.", "The adsorption energy spans 1.304 eV among these 3 methods, or 24% of their mean size.", "They agree on the sign of each energy that more than one of them gives."], "rates_per_second": {"about": "At 25, 100, 250 and 400 °C, for crossing one copy of that saddle from the site that its barrier counts from, by transition-state theory with no tunnelling or recrossing. Every method takes PBEsol's prefactors, which treat the adatom alone, on a held slab, as a quantum harmonic oscillator. The prefactors haven't been checked against measurements, and an error of 0.1 eV in a barrier changes a rate 49-fold at 25 °C and 5.6-fold at 400 °C.", "hopping, in the easiest direction": {"prefactor": "3.3e12, 3.3e12, 3.3e12, 3.3e12 (from vibrations of 3.9, 3.9 and 7.4 THz at the site, and 4.7 and 7.4 THz across the saddle)", "PBEsol": "3.5e-16, 1.5e-10, 3.8e-4, 1.4e0", "r²SCAN+rVV10": "6.4e-16, 2.4e-10, 5.3e-4, 1.7e0", "RPBE": "2.0e-15, 6.0e-10, 1.0e-3, 2.9e0", "fastest_over_slowest": "5.8, 4.1, 2.7, 2.2"}}, "routes_in_PBEsol": {"barrier for hopping, in the easiest direction": "Routes of this height span the whole plane. On the corrected potential one of them has 2 moves, of 3.1 and 3.1 Å, and advances by (5.4, 0.0) Å."}, "sites_and_saddles_in_PBEsol": {"lowest site": {"place": "an hcp hollow (above an atom of the second layer)", "nearest_neighbours_A": "3 Ru at 2.33", "height_over_the_clean_slab's_outermost_atom_A": 1.41, "most_displaced_atom_of_the_slab": "Ru, by 0.17 Å", "adatom's_Bader_charge_e": 0.45, "adatom's_Hirshfeld_moment_muB": 0.0, "change_in_the_work_function_eV": -0.57, "atoms_around_the_adatom_A": "Mo 0.00 0.00 0.00; Ru 0.00 1.71 -1.58; Ru -1.48 -0.85 -1.58; Ru 1.48 -0.85 -1.58; Zn 0.00 -3.12 -1.37; Zn -2.70 1.56 -1.37; Zn 2.70 1.56 -1.37; Ru 0.00 0.00 -3.71"}, "saddle of the hop": {"energy_over_the_lowest_site_eV": 1.655, "place": "0.3 Å from a bridge", "nearest_neighbours_A": "1 Ru at 2.15, 1 Zn at 2.47, 1 Ru at 2.55", "height_over_the_clean_slab's_outermost_atom_A": 1.42, "most_displaced_atom_of_the_slab": "Zn, by 0.34 Å", "adatom's_Bader_charge_e": 0.44, "adatom's_Hirshfeld_moment_muB": 0.0, "change_in_the_work_function_eV": -0.63, "adatom's_rough_share_of_the_motion_along_the_path": 0.86, "atoms_around_the_adatom_A": "Mo 0.00 0.00 0.00; Ru -0.76 1.14 -1.66; Zn 0.86 -1.70 -1.57; Ru 1.93 0.74 -1.50; Ru -1.81 -1.40 -1.55; Ru 0.72 3.30 -1.66; Ru -0.63 -0.65 -3.73; Ru -3.37 0.97 -1.65; Zn -2.00 3.30 -1.33; Ru 3.50 -1.43 -1.67; Ru 0.73 1.69 -3.75"}, "other site 1": {"energy_over_the_lowest_site_eV": 0.426, "place": "an fcc hollow (above no atom of the second layer)", "nearest_neighbours_A": "3 Ru at 2.32", "height_over_the_clean_slab's_outermost_atom_A": 1.44, "most_displaced_atom_of_the_slab": "Ru, by 0.23 Å", "adatom's_Bader_charge_e": 0.46, "adatom's_Hirshfeld_moment_muB": 0.0, "change_in_the_work_function_eV": -0.54, "atoms_around_the_adatom_A": "Mo 0.00 0.00 0.00; Ru 1.50 0.86 -1.55; Ru 0.00 -1.73 -1.55; Ru -1.50 0.86 -1.55; Zn 0.00 3.10 -1.40; Zn 2.69 -1.55 -1.40; Zn -2.69 -1.55 -1.40; Ru 1.34 -0.77 -3.75; Ru 0.00 1.55 -3.75; Ru -1.34 -0.77 -3.75"}}, "clean_surface": {"work_function_eV": {"PBEsol": 5.0, "r²SCAN+rVV10": 4.96, "RPBE": 4.68}, "top_layer's_d_band_centre_from_the_Fermi_level_eV": {"PBEsol": {"Ru": -1.44, "Zn": -6.53}}, "largest_Hirshfeld_moment_of_an_atom_muB": {"PBEsol": 0.0, "r²SCAN+rVV10": 0.6, "RPBE": 0.0}}, "free_atom": {"moment_muB": {"PBEsol": 6.0, "r²SCAN+rVV10": 6.0, "RPBE": 6.0}}, "notes_on_the_results": {"doubts": ["The clean slab is magnetic in r²SCAN+rVV10 (up to 0.60 μB on an atom), but not in PBEsol and RPBE. That magnetism may be an error of the functional, which its values then carry."]}, "run_times": ["r²SCAN+rVV10 relaxation of a bulk metal in the DFT code (2 atoms): 12 s on 8 vCPUs (AMD EPYC).", "r²SCAN+rVV10 relaxation of a clean slab (64 atoms): 942 s on 16 vCPUs (AMD EPYC).", "PBEsol relaxation of a bulk metal in the DFT code (2 atoms): 8 s on 8 vCPUs (AMD EPYC).", "PBEsol relaxation of a clean slab, 2 runs (64 atoms): 66 to 272 s each on 16 vCPUs (AMD EPYC).", "search for sites and paths on the learned potential PET-MAD-S v1.6.0 (65 atoms): 405 s on 8 vCPUs (AMD EPYC).", "PBEsol single points that steer the search in the DFT code, 6 runs (65 atoms): 143 to 261 s each on 16 vCPUs (AMD EPYC, Intel Xeon, Intel Xeon 6975P-C).", "search for sites and paths on the learned potential PET-OMAD-S v1.0.0, corrected to the DFT points so far, 2 runs (65 atoms): 138 to 220 s each on 8 vCPUs (AMD EPYC).", "PBEsol points that settle a minimum, and its search for lower states, in the DFT code, 2 runs (65 atoms): 354 to 486 s each on 16 vCPUs (Intel Xeon).", "PBEsol points that settle a saddle, and its search for lower states, in the DFT code (65 atoms): 242 s on 16 vCPUs (AMD EPYC).", "PBEsol single point of a clean slab, with the search for lower states, in the DFT code (64 atoms): 240 s on 16 vCPUs (AMD EPYC).", "PBEsol states of a free atom in the DFT code (1 atoms): 10 s on 8 vCPUs (AMD EPYC).", "PBEsol single points for the adatom's vibrations in the DFT code, 2 runs (65 atoms): 114 to 263 s each on 16 vCPUs (AMD EPYC, Intel Xeon).", "r²SCAN+rVV10 single point of a clean slab, with the search for lower states, in the DFT code (64 atoms): 481 s on 16 vCPUs (AMD EPYC).", "r²SCAN+rVV10 states of a free atom in the DFT code (1 atoms): 25 s on 8 vCPUs (AMD EPYC).", "r²SCAN+rVV10 points that settle a minimum, and its search for lower states, in the DFT code (65 atoms): 1,955 s on 16 vCPUs (AMD EPYC).", "r²SCAN+rVV10 points that settle a saddle, and its search for lower states, in the DFT code (65 atoms): 1,690 s on 16 vCPUs (Intel Xeon).", "RPBE relaxation of a bulk metal in the DFT code (2 atoms): 8 s on 8 vCPUs (AMD EPYC).", "RPBE relaxation of a clean slab, 2 runs (64 atoms): 70 to 357 s each on 16 vCPUs (AMD EPYC, Intel Xeon).", "RPBE single point of a clean slab, with the search for lower states, in the DFT code (64 atoms): 318 s on 16 vCPUs (AMD EPYC).", "RPBE states of a free atom in the DFT code (1 atoms): 9 s on 8 vCPUs (AMD EPYC).", "RPBE points that settle a minimum, and its search for lower states, in the DFT code (65 atoms): 227 s on 16 vCPUs (AMD EPYC).", "RPBE points that settle a saddle, and its search for lower states, in the DFT code (65 atoms): 274 s on 16 vCPUs (AMD EPYC)."]}